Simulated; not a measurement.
{"formula": "FeRh2Pt5", "space_group": "Fmmm", "property": "magnetic moments under pressure", "method": {"name": "r²SCAN, from cells of slightly less and more volume with the shape and atoms relaxed, at 0 K", "program": "dft", "known_error": "In our tests of r²SCAN on three strongly magnetic metals, the net moment's fall with pressure was within 12% of the measured one in two of them, but three times too small in YFe₂, and in 29 crystals whose d ln m/d ln V was 1 or more, another meta-GGA found no magnetic order in half, and typically differed by a factor of two in the rest."}, "notes": ["The values leave out spin–orbit coupling.", "The remaining notes are on the crystal's structure and ground state.", "r²SCAN puts the magnetic metals Cr, Fe and Co too low in energy beside many of their compounds, so one that has been made can seem unstable, most of all where that element is among its competing phases.", "The magnetic orders were compared without spin–orbit coupling, which is strong on Rh, and can change which is lowest.", "r²SCAN can give a metal moments that are too large, or that the real one lacks, and can choose the wrong order."], "values": {"log_moment_slope_with_log_volume": 1.97, "hydrostatic_bulk_modulus_GPa": 243}, "structure": {"cell": {"a": 5.476, "b": 7.839, "c": 10.955}, "sites": [["Fe", "4a", 0, 0, 0], ["Rh", "8i", 0, 0, 0.2481], ["Pt", "4b", 0, 0, 0.5], ["Pt", "16j", 0.25, 0.25, 0.1252]], "relaxed_in": "r²SCAN", "starting_structure": "a calculated one from the Alexandria database"}, "ground_state": {"method": "r²SCAN", "program": "dft", "energy_above_hull_meV_per_atom": 38, "magnetic_order": "ferromagnetic"}, "notes_on_the_results": {"notes": ["With 2% less and more volume (steps of 0.02 in ln V), and the shape and atoms relaxed, in the same magnetic order, the pressure changes by +5.10 and −4.61 GPa, which is a bulk modulus of 243 GPa. Each 1% of volume changes a by 0.34%, b by 0.35% and c by 0.31%.", "The integral of the spin density's size, which is 0.97 μB per atom, changes by −4.14% when squeezed and by +3.76% when stretched, so d ln m/d ln V is 1.97. The net moment changes by −0.289 and +0.260 μB per formula unit."]}, "run_times": {"this_property": ["r²SCAN relaxation in a fixed cell, 8 runs (8 atoms, 972 k-points, spin-polarised): from 12 s (2 steps) to 59 s (3 steps) on 16 vCPUs, summing to 4.5 min."]}}